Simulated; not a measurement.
{"formula": "In2Mo2O7(SeO3)2·H2O", "space_group": "C2/c", "property": "refractive index and optical absorption", "method": {"name": "r²SCAN by independent particles, moved to HSE06's gap, without excitons, local fields, phonons or spin–orbit coupling", "program": "dft", "known_error": "In our tests on 54 crystals with direct gaps over 1.2 eV, it missed the refractive index measured below the gap by 3% on average, while Abbe numbers were about a quarter too high, and absorption near the edge was often only half the measured."}, "notes": ["The onsets share the error of HSE06's gap. In our tests on 35 oxides of early transition metals to which it gave over 4 eV, HSE06's gap was always wider than the measured one, mostly an edge of absorption, by 1.0 eV on average.", "Coordinates of k are in the reciprocal axes of the conventional cell.", "The remaining notes are on the crystal's structure and ground state.", "In a wide-gap oxide of Ti, V, Nb, Ta, Mo or W, the gap in r²SCAN is typically 0 to 15% below the measured edge of absorption, by our tests."], "values": {"refractive_index_at_long_wavelengths": 1.97, "electronic_permittivity": 3.86, "refractive_index_at_589_nm": 2.02, "refractive_index_at_589_nm_by_polarisation": {"along a": 1.94, "along b": 2.05, "perpendicular to the ab plane": 2.06}, "birefringence_at_long_wavelengths": 0.12, "birefringence_at_589_nm": 0.124, "abbe_number": 26, "onset_of_direct_absorption_at_1_per_μm_eV": 4.53, "onset_above_band_gap_eV": 0.04, "onset_of_direct_absorption_at_10_per_μm_eV": 5.11, "direct_absorption_at_589_nm_per_μm": 0, "efficiency_of_an_ideal_solar_cell_0.5_μm_thick_by_direct_absorption_percent": 0.0}, "structure": {"cell": {"a": 20.36, "b": 5.594, "c": 13.812, "beta": 132.23}, "sites": [["In", "8f", 0.2309, 0.1498, 0.0952], ["Mo", "8f", 0.1028, 0.1404, 0.2954], ["H", "8f", 0.0293, 0.2822, 0.8266], ["Se", "8f", 0.1189, 0.3507, 0.5672], ["O", "4e", 0, 0.2822, 0.25], ["O", "4e", 0, 0.8212, 0.25], ["O", "8f", 0.0661, 0.064, 0.1473], ["O", "8f", 0.1218, 0.3926, 0.0043], ["O", "8f", 0.1355, 0.1367, 0.4946], ["O", "8f", 0.1641, 0.3992, 0.3358], ["O", "8f", 0.1866, 0.099, 0.8996], ["O", "8f", 0.2228, 0.3375, 0.7161]], "relaxed_in": "r²SCAN", "starting_structure": "a measured one from the Crystallography Open Database"}, "ground_state": {"method": "r²SCAN", "program": "dft", "energy_above_hull_meV_per_atom": 0, "magnetic_order": "none"}, "notes_on_the_results": {"notes": ["Every transition is moved up by 0.97 eV, which makes the least direct gap 4.53 eV, as in HSE06. The band gap in HSE06 is 4.49 eV, and without phonons nothing is absorbed between the two.", "The transition across r²SCAN's least direct gap, at a point near k = (0.83, 0.14, 0.08), is weak: its Kane energy 2|p|²/m is 0.20 eV, as a mean over polarisations. The first transition at that point whose mean Kane energy is 1 eV or more lies 0.81 eV higher.", "Some polarisation reaches 1 per μm at 4.53 eV, and at 4.63 eV all of them do, a spread of 0.10 eV. The first polarisation lies at 30° from c and the last along b, 90° apart.", "Up to 12 eV, the mean ε₂, smoothed by 0.1 eV, has peaks of 5.3 at 5.7 eV, 4.2 at 7.1 eV and 4.4 at 8.7 eV."]}, "run_times": {"this_property": ["HSE06 single point with band energies (44 atoms, 16 k-points, bands at 6 k-points): 63 s on 16 vCPUs (AMD EPYC).", "r²SCAN single point with independent-particle optics (44 atoms, 30 k-points, 319 bands, k·p interpolation between the k-points): 60 s on 16 vCPUs (AMD EPYC).", "r²SCAN single point with independent-particle optics (44 atoms, 30 k-points, 1 k-point for the optics, 94 empty bands): 31 s on 16 vCPUs (AMD EPYC).", "Together these used 41 vCPU-minutes."]}}